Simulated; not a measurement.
{"formula": "TiIrZnAl", "space_group": "F-43m", "property": "effective masses", "method": {"name": "r²SCAN without spin–orbit coupling or phonons, as the bare bands' conductivity masses, averaged over each edge's carriers at 300 K", "program": "The DFT code and BoltzTraP2 26.3.1"}, "notes": ["The distance to the next band is the least at one k-point, among the states within 0.1 eV of the edge.", "Spin–orbit coupling splits a degenerate valence top, and in our tests on nine cubic crystals made the holes' density-of-states mass 1.8 times lighter.", "The remaining notes are on the crystal's structure and ground state.", "In an intermetallic compound, boride, carbide or silicide of a transition metal, the gap in r²SCAN can be too wide as well as too narrow."], "caution": "Some of these results are doubtful; see the notes after them.", "values": {"electron_mass_mₑ": 1.3, "electron_density_of_states_mass_mₑ": 2.8, "effective_density_of_conduction_states_at_300_K_per_cm3": 1.1e+20, "conduction_bottom_at": "X", "distance_to_the_next_conduction_band_eV": 0.34, "hole_mass_mₑ": 0.82, "hole_density_of_states_mass_mₑ": 3.9, "effective_density_of_valence_states_at_300_K_per_cm3": 1.9e+20, "valence_top_at": "L", "distance_to_the_next_valence_band_eV": 0.0}, "structure": {"cell": {"a": 6.117}, "sites": [["Ti", "4a", 0, 0, 0], ["Ir", "4c", 0.25, 0.25, 0.25], ["Zn", "4d", 0.75, 0.75, 0.75], ["Al", "4b", 0.5, 0.5, 0.5]], "relaxed_in": "r²SCAN", "starting_structure": "a calculated one from the Alexandria database"}, "ground_state": {"method": "r²SCAN", "program": "dft", "energy_above_hull_meV_per_atom": 0, "magnetic_order": "none"}, "notes_on_the_results": {"notes": ["Two bands meet at the valence top.", "The gap of these bands, 0.42 eV, is well under HSE06's with spin–orbit coupling, 0.71, so their edges may be other states than the real ones, or have other shapes."], "on_the_method": {"known_error": "These bands' gap is far from HSE06's, which our tests don't cover, and a light band's mass can then be off by a factor of two or more."}}, "run_times": {"this_property": ["r²SCAN single point with band energies, 6 runs (4 atoms, 7×7×7 k-mesh): from 5 s (bands at 45 k-points) to 12 s (bands at 320 k-points) on 4 vCPUs (AMD EPYC), summing to 53 s.", "BoltzTraP2, band interpolation and Boltzmann transport (4 atoms, 4 bands, 628 irreducible k-points): 42 s on 4 vCPUs (Intel Xeon).", "Together these used 6.3 vCPU-minutes."]}}